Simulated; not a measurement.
{"formula": "KV3O6(SeO3)2", "space_group": "P6_3", "property": "spin–orbit splittings at the band edges", "method": {"name": "r²SCAN with spin–orbit coupling", "program": "dft", "known_error": "In our tests on 11 semiconductors with no atom heavier than tellurium, r²SCAN's split-off energies were typically 5% under the measured ones (in Carrier and Wei, arXiv:cond-mat/0403409), while its gaps are usually too narrow, and its spin splittings have had only one test against measurement (Sakano et al., arXiv:1205.3005)."}, "notes": ["The bands, and so the gap, were made self-consistent with spin–orbit coupling, with no atom moved.", "The remaining notes are on the crystal's structure and ground state.", "In a chromate or an alkali metal's vanadate, the gap in r²SCAN can be too wide, as four were by 15 to 23% in our tests."], "caution": "The crystal's structure or ground state is in some doubt; see the notes after the results.", "values": {"r²SCAN_gap_without_the_coupling_eV": 2.88, "r²SCAN_gap_with_the_coupling_eV": 2.87, "valence_top_at": "H", "conduction_bottom_at": "A", "valence_spin_splitting_meV": 0, "conduction_spin_splitting_meV": 0, "conduction_spin_splitting_coefficient_α_eV_Å": "under 0.05"}, "structure": {"cell": {"a": 7.089, "c": 11.577}, "sites": [["K", "2b", "1/3", "2/3", -0.0445], ["V", "6c", 0.1225, 0.3336, 0.318], ["Se", "2a", 0, 0, 0.0982], ["Se", "2b", "1/3", "2/3", 0.5422], ["O", "6c", 0.0798, 0.5383, 0.2932], ["O", "6c", 0.1184, 0.8666, 0.1622], ["O", "6c", 0.1228, 0.8704, 0.8505], ["O", "6c", 0.198, 0.7825, 0.4795]], "relaxed_in": "r²SCAN", "starting_structure": "a measured one from the Crystallography Open Database"}, "ground_state": {"method": "r²SCAN", "program": "dft", "energy_above_hull_meV_per_atom": 0, "magnetic_order": "none"}, "notes_on_the_results": {"notes": ["Without the coupling, neither edge is a threefold level that lies clear of the other bands, so no split-off energy is given.", "Spins at the valence edge: the band's two branches lie within 1 meV of each other. The edge is a valley away from the k-points at which time reversal makes them meet, so it has no linear coefficient.", "Spins at the conduction edge: the band's two branches lie within 1 meV of each other. Near A they have no splitting that is linear in k, or one with a coefficient under 0.05 eV Å. The fit gives about 0.016, which is too small to be resolved here.", "The remaining notes are on the crystal's structure and ground state.", "The crystal's relaxation moved far from the starting structure."]}, "run_times": {"this_property": ["r²SCAN+SOC single point with band energies (36 atoms, 32 k-points, with a search for the band edges over many further k-points): 1.7 min on 16 vCPUs (AMD EPYC)."]}}